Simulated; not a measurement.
{"formula": "Pd3CuAu4", "space_group": "C2/m", "property": "Bader charges", "method": {"name": "r²SCAN, with Bader's analysis of the density", "program": "our DFT code", "known_error": "In our tests on over 100 crystals, our DFT code's and VASP's mean charges of an element differed by 0.01 e in the median, and by about 0.3 e at most, in perchlorates, where our DFT code's match a calculation with all the electrons."}, "notes": ["A Bader charge is not an oxidation state: in a salt it's usually smaller, and in an alloy it also counts how the atoms share the space.", "Our own script averages the atoms' charges, and gives any maximum of the density on a bond between two like atoms of a non-metal or metalloid to those atoms.", "Electrons between the atoms, as in an electride, count as an atom's unless the density has a maximum there.", "The values leave out spin–orbit coupling."], "values": {"mean_charges_e": {"Pd": 0.04, "Cu": 0.41, "Au": -0.13}, "mean_basin_volumes_Å3": {"Pd": 15.2, "Cu": 11.3, "Au": 17.4}}, "structure": {"cell": {"a": 8.761, "b": 4.042, "c": 8.035, "beta": 117.27}, "sites": [["Pd", "2a", 0, 0, 0], ["Pd", "4i", 0.4988, 0, 0.2556], ["Cu", "2c", 0, 0, 0.5], ["Au", "4i", 0.2498, 0, 0.3777], ["Au", "4i", 0.2487, 0, 0.8709]], "relaxed_in": "r²SCAN", "starting_structure": "a calculated one from the Alexandria database"}, "ground_state": {"method": "r²SCAN", "program": "our DFT code", "energy_above_hull_meV_per_atom": 18, "magnetic_order": "none"}, "run_times": {"this_property": ["Our DFT code, r²SCAN single point with Bader charges (8 atoms, 720 k-points): 20 s on 16 vCPUs (AMD EPYC)."]}}